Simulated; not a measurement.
{"material": "amorphous Si₀.₇Al₀.₃O₁.₈₅ on monolayer MoS₂", "family": "amorphous insulators on monolayer channels", "design": {"channel": "MoS2", "host": "Si", "guest": "Al", "share": 0.3, "nitrogen": 0}, "what": "one periodic stack of amorphous Si₀.₇Al₀.₃O₁.₈₅ and monolayer MoS₂, with two interfaces", "formula": "Al14Mo12H8O89S24Si32", "method": "A stack is periodic, with one perfect trigonal prismatic sheet of 12 formula units between the two faces of a film of the insulator. The film was melted and quenched alone by the learned potential PET-MAD, with every mass set to 25 u, and four hydrogens on each face, which extra anions balance (two H₂O in an oxide). Restraints kept it within 21 Å, the anions apart, and each hydrogen on an anion near its face. That potential, with D3's dispersion, laid the sheet on the film and set the stack's height. Then r²SCAN+rVV10 relaxed its atoms for up to about eight steps at Γ, and r²SCAN at one other k-point lined up the sheet and the film's middle by the potentials at their atoms. The insulator's edges are medians over 6 cells of the glass alone, which PET-MAD quenched and r²SCAN relaxed. They are from PBE0 with 1/ε∞ of exact exchange, in one snapshot of PET-MAD's zero-point and 300 K vibrations. The sheet is cut from the 2H crystal, as r²SCAN+rVV10 relaxes that. Its edges are the free sheet's in HSE06, each moved as spin–orbit coupling moves r²SCAN's. The code is our DFT code, but for the crystal, the spin–orbit shifts and the glass's ε∞, which are VASP's.", "check_against_measurements": {"summary": "This method failed its check, against 20 barriers for holes by photoemission on MoS₂ and WS₂ of one or more layers. A change of insulator was 1.31 eV off (root mean square), where 0.5 was allowed and predicting no change gives 1.28. The values were 1.0 eV off, and the worst, one each of TiO₂ and ZnO, 2.5 eV. Three changes of channel on silica were 0.95 eV off, against 0.57. Six conduction edges by internal photoemission were from 0.4 eV too low to 1.4 eV too high. These figures are from before hydrogen was tethered to the anions in the melt. The channel's gap, which the barrier for electrons subtracts, is unchecked, as are the density, the permittivity and the bonds.", "properties": {}}, "caveats": ["The barriers rest on the dipoles of the film's faces, which the potential and the assumed amount of hydrogen set, and the standard errors leave that out. The potential feels no long-range field, and nothing keeps a film unpolarised. So a stack's barriers are for the film's middle, between faces whose own can differ by 2 eV. An insulator that is grown on a sheet may meet it quite differently, and its screening of the sheet's gap isn't included.", "A stack has a gap if r²SCAN gives it over 0.3 eV at its one k-point. The others are averaged in, and the mean is unsound if they are the majority.", "By our own rule, a cell is partly crystallised if its cations' strongest Bragg peak is over half a perfect crystal's. Glassy ones have 0.15 to 0.4 of it, and some lie between.", "The hybrid's gaps of these glasses can miss those of real films by about 2 eV either way. Silica's is 9.9 eV against a measured 8.9 (Afanas'ev and Stesmans, 2000).", "The quick quench leaves defects in some films, such as molecules of water, or silicon with under four anions."], "against_photoemission": "This very pair wasn't compared. In the check's SiO₂ on monolayer MoS₂, the insulator's conduction edge over the channel's valence edge is 1.41 eV above one group's measured value. In the check's SiO₂ on multilayer MoS₂, the insulator's conduction edge over the channel's valence edge is 0.97 eV above one group's measured value. This design may miss by another amount.", "this_stack": {"electron_barrier_ev": 2.647, "hole_barrier_ev": 4.201, "r2scan_gap_at_one_k_point_ev": 2.129}, "mean_of_all_stacks": {"electron_barrier_ev": 3.076, "hole_barrier_ev": 3.774, "percent_with_a_gap": 93.75}, "partly_crystallised": false, "strongest_bragg_peak_of_the_cations": 0.194, "closest_pair_across_without_hydrogen": {"atoms": "S–O", "angstrom": 2.99}, "hydrogens_on_no_anion": 0, "oxygens_with_two_or_more_hydrogens": 0, "silicons_with_under_four_anions": 0, "quench_ps": 13.8, "structure_from_learned_potential": {"lattice_angstrom": [[11.0, 0.0, 0.0], [-5.5, 9.526, 0.0], [0.0, 0.0, 26.913]], "sites_fractional": [["Mo", 0.1801, 0.6849, 0.0542], ["S", 0.8476, 0.3518, 0.9971], ["S", 0.8469, 0.3526, 0.1127], ["Mo", 0.3468, 0.0192, 0.0547], ["S", 0.0136, 0.6866, 0.9971], ["S", 0.014, 0.6848, 0.1127], ["Mo", 0.179, 0.1852, 0.0558], ["S", 0.8476, 0.853, 0.9978], ["S", 0.8462, 0.8518, 0.1132], ["Mo", 0.3459, 0.5179, 0.0547], ["S", 0.0129, 0.1849, 0.9978], ["S", 0.0122, 0.1854, 0.1134], ["Mo", 0.5143, 0.8525, 0.0542], ["S", 0.1793, 0.5172, 0.9968], ["S", 0.18, 0.5191, 0.1125], ["Mo", 0.5136, 0.3534, 0.0545], ["S", 0.1792, 0.0199, 0.9984], ["S", 0.1811, 0.0187, 0.1136], ["Mo", 0.6806, 0.6853, 0.055], ["S", 0.3449, 0.3507, 0.9972], ["S", 0.347, 0.3527, 0.1128], ["Mo", 0.8467, 0.0189, 0.0554], ["S", 0.5137, 0.6848, 0.997], ["S", 0.5131, 0.6857, 0.1123], ["Mo", 0.681, 0.1858, 0.0548], ["S", 0.347, 0.8526, 0.9965], ["S", 0.3477, 0.852, 0.1109], ["Mo", 0.847, 0.5186, 0.0547], ["S", 0.5134, 0.1859, 0.9974], ["S", 0.5144, 0.1884, 0.1116], ["Mo", 0.0135, 0.8523, 0.0556], ["S", 0.6806, 0.5195, 0.9969], ["S", 0.6807, 0.5189, 0.1125], ["Mo", 0.0131, 0.3514, 0.0551], ["S", 0.6814, 0.0194, 0.9971], ["S", 0.6793, 0.0186, 0.1129], ["O", 0.6557, 0.9329, 0.3393], ["O", 0.5658, 0.5351, 0.6871], ["O", 0.3956, 0.2982, 0.3983], ["Si", 0.72, 0.6815, 0.7042], ["O", 0.9293, 0.482, 0.6443], ["O", 0.2659, 0.337, 0.6705], ["Si", 0.1805, 0.7051, 0.8083], ["Al", 0.9301, 0.2588, 0.5341], ["O", 0.4634, 0.1675, 0.4678], ["O", 0.9295, 0.5078, 0.7418], ["Si", 0.9339, 0.0654, 0.2547], ["O", 0.8612, 0.7029, 0.5557], ["O", 0.0481, 0.7859, 0.7108], ["O", 0.9926, 0.1478, 0.5229], ["Al", 0.587, 0.6267, 0.4522], ["O", 0.075, 0.627, 0.3916], ["O", 0.9997, 0.7511, 0.2709], ["O", 0.4063, 0.3023, 0.7505], ["O", 0.668, 0.4452, 0.6055], ["O", 0.6931, 0.9099, 0.5271], ["O", 0.3922, 0.3219, 0.8487], ["O", 0.8027, 0.6947, 0.6524], ["O", 0.6237, 0.1789, 0.806], ["O", 0.8696, 0.53, 0.3289], ["O", 0.9414, 0.4786, 0.246], ["O", 0.0653, 0.8344, 0.6173], ["Si", 0.1092, 0.1012, 0.5249], ["O", 0.2457, 0.8723, 0.4334], ["Si", 0.6723, 0.9408, 0.7291], ["Si", 0.5639, 0.842, 0.4895], ["O", 0.2789, 0.8263, 0.8472], ["O", 0.3099, 0.0714, 0.8082], ["O", 0.8969, 0.2402, 0.6028], ["O", 0.7808, 0.0808, 0.6999], ["O", 0.9152, 0.049, 0.3136], ["O", 0.5003, 0.9541, 0.4856], ["O", 0.9895, 0.3317, 0.4644], ["Si", 0.1589, 0.3729, 0.3647], ["Si", 0.1529, 0.471, 0.4699], ["O", 0.5112, 0.0646, 0.3786], ["O", 0.4653, 0.0298, 0.2048], ["O", 0.4572, 0.2645, 0.654], ["O", 0.209, 0.4654, 0.4144], ["O", 0.1782, 0.9679, 0.8938], ["Al", 0.9123, 0.3211, 0.2732], ["Si", 0.3178, 0.2234, 0.8007], ["O", 0.0222, 0.9349, 0.5076], ["Si", 0.8325, 0.2588, 0.4408], ["O", 0.7613, 0.9581, 0.237], ["Si", 0.5951, 0.5418, 0.2659], ["O", 0.0317, 0.4025, 0.3386], ["Si", 0.8923, 0.5816, 0.2708], ["O", 0.5389, 0.1748, 0.5704], ["O", 0.6475, 0.3262, 0.8918], ["O", 0.6887, 0.243, 0.652], ["Al", 0.3933, 0.4923, 0.5296], ["O", 0.48, 0.6682, 0.4989], ["O", 0.9038, 0.9472, 0.3991], ["O", 0.3377, 0.6212, 0.6869], ["O", 0.1506, 0.4605, 0.6245], ["O", 0.4936, 0.4668, 0.218], ["O", 0.2356, 0.1832, 0.4815], ["O", 0.9759, 0.2235, 0.2405], ["Al", 0.5841, 0.5466, 0.6132], ["O", 0.5315, 0.5741, 0.3925], ["O", 0.2132, 0.046, 0.6737], ["O", 0.3018, 0.4233, 0.3338], ["Si", 0.955, 0.6696, 0.7512], ["Si", 0.1599, 0.8826, 0.6681], ["O", 0.0357, 0.0006, 0.2408], ["O", 0.0371, 0.7192, 0.8034], ["Al", 0.26, 0.1965, 0.637], ["Al", 0.6591, 0.0987, 0.3473], ["O", 0.2618, 0.7423, 0.7557], ["Si", 0.9064, 0.7926, 0.6065], ["O", 0.4769, 0.4344, 0.4821], ["Si", 0.4448, 0.4345, 0.3606], ["Si", 0.0994, 0.9191, 0.2769], ["Si", 0.3904, 0.2727, 0.4582], ["O", 0.4571, 0.8563, 0.268], ["O", 0.9897, 0.4379, 0.5477], ["O", 0.1087, 0.4032, 0.7228], ["O", 0.1253, 0.5434, 0.8197], ["Si", 0.3474, 0.7683, 0.7044], ["Si", 0.5896, 0.2814, 0.6162], ["O", 0.5101, 0.8849, 0.7143], ["Si", 0.7511, 0.1382, 0.8116], ["Si", 0.1243, 0.7156, 0.4438], ["O", 0.2319, 0.7586, 0.2115], ["Si", 0.3026, 0.9824, 0.8575], ["O", 0.7504, 0.2133, 0.4951], ["O", 0.6521, 0.9715, 0.6116], ["O", 0.5365, 0.4355, 0.3137], ["Si", 0.2185, 0.4537, 0.6776], ["O", 0.8339, 0.3795, 0.4065], ["O", 0.4517, 0.0686, 0.8869], ["Si", 0.3548, 0.8982, 0.2392], ["O", 0.2595, 0.9578, 0.2659], ["O", 0.1788, 0.6274, 0.4765], ["Si", 0.5137, 0.3666, 0.7062], ["O", 0.8666, 0.9175, 0.6009], ["O", 0.0959, 0.2081, 0.3759], ["O", 0.7564, 0.2179, 0.3029], ["Al", 0.7456, 0.9427, 0.3951], ["O", 0.7594, 0.7103, 0.4709], ["O", 0.8006, 0.6571, 0.7498], ["Al", 0.4149, 0.0033, 0.4306], ["O", 0.8972, 0.2624, 0.7935], ["Si", 0.9065, 0.7686, 0.4995], ["Al", 0.8077, 0.4064, 0.6908], ["O", 0.9891, 0.703, 0.4703], ["O", 0.7286, 0.1286, 0.8737], ["O", 0.6095, 0.7106, 0.5967], ["O", 0.6036, 0.6887, 0.2789], ["Si", 0.0136, 0.045, 0.3579], ["O", 0.1032, 0.9802, 0.3331], ["O", 0.2799, 0.8355, 0.6663], ["O", 0.1905, 0.1387, 0.5776], ["Al", 0.0252, 0.424, 0.7733], ["Si", 0.7044, 0.8748, 0.5861], ["O", 0.6145, 0.829, 0.4345], ["O", 0.6612, 0.3853, 0.7204], ["O", 0.223, 0.4294, 0.5124], ["O", 0.7453, 0.5592, 0.2496], ["O", 0.697, 0.809, 0.7169], ["Si", 0.9967, 0.4215, 0.6067], ["Si", 0.6077, 0.1748, 0.867], ["O", 0.4246, 0.4424, 0.585], ["O", 0.1626, 0.2026, 0.7952], ["Al", 0.7552, 0.1261, 0.6416], ["O", 0.7783, 0.1224, 0.4052], ["Al", 0.5675, 0.1328, 0.5124], ["Al", 0.6032, 0.8433, 0.2824], ["O", 0.7027, 0.9851, 0.7875], ["Si", 0.9519, 0.4882, 0.3672], ["H", 0.7358, 0.9799, 0.205], ["H", 0.4401, 0.1, 0.1976], ["H", 0.2508, 0.6852, 0.2026], ["H", 0.3962, 0.4372, 0.2228], ["H", 0.0948, 0.877, 0.8949], ["H", 0.1372, 0.2245, 0.7635], ["H", 0.4828, 0.3401, 0.8603], ["H", 0.743, 0.3994, 0.8868]]}, "structure_after_r2scan": {"lattice_angstrom": [[11.0, 0.0, 0.0], [-5.5, 9.526, 0.0], [0.0, 0.0, 26.913]], "sites_fractional": [["Mo", 0.2553, 0.6702, 0.0496], ["S", 0.9219, 0.3364, 0.9916], ["S", 0.9222, 0.3376, 0.1079], ["Mo", 0.4229, 0.0036, 0.0508], ["S", 0.089, 0.6714, 0.9917], ["S", 0.0871, 0.6681, 0.1076], ["Mo", 0.2556, 0.1699, 0.0502], ["S", 0.923, 0.8375, 0.9923], ["S", 0.9218, 0.8364, 0.1085], ["Mo", 0.4221, 0.5034, 0.0498], ["S", 0.0887, 0.1696, 0.9921], ["S", 0.0891, 0.1707, 0.1082], ["Mo", 0.5892, 0.8365, 0.0497], ["S", 0.2552, 0.5035, 0.9918], ["S", 0.2555, 0.5036, 0.1079], ["Mo", 0.5889, 0.3373, 0.0495], ["S", 0.2569, 0.0032, 0.9932], ["S", 0.2558, 0.0036, 0.1087], ["Mo", 0.7557, 0.6703, 0.05], ["S", 0.4212, 0.3361, 0.9916], ["S", 0.4225, 0.3367, 0.1077], ["Mo", 0.9225, 0.0034, 0.0504], ["S", 0.589, 0.67, 0.9918], ["S", 0.5888, 0.6699, 0.1079], ["Mo", 0.7561, 0.1705, 0.0501], ["S", 0.4224, 0.8377, 0.9918], ["S", 0.4233, 0.8354, 0.1075], ["Mo", 0.9217, 0.5033, 0.0494], ["S", 0.5887, 0.1691, 0.9924], ["S", 0.5907, 0.1724, 0.1076], ["Mo", 0.089, 0.8369, 0.0505], ["S", 0.7552, 0.504, 0.9915], ["S", 0.7554, 0.5033, 0.1079], ["Mo", 0.0885, 0.3368, 0.0499], ["S", 0.7563, 0.0037, 0.9921], ["S", 0.7551, 0.0029, 0.1085], ["O", 0.6413, 0.9353, 0.3405], ["O", 0.5435, 0.5357, 0.69], ["O", 0.3807, 0.2983, 0.3999], ["Si", 0.6971, 0.682, 0.7076], ["O", 0.9103, 0.4846, 0.6458], ["O", 0.2464, 0.3372, 0.6727], ["Si", 0.1577, 0.7061, 0.811], ["Al", 0.9119, 0.2598, 0.5361], ["O", 0.4483, 0.1679, 0.4698], ["O", 0.9106, 0.5115, 0.7428], ["Si", 0.9251, 0.0706, 0.2573], ["O", 0.8363, 0.7064, 0.5588], ["O", 0.0266, 0.7888, 0.7132], ["O", 0.9763, 0.1502, 0.5249], ["Al", 0.572, 0.6278, 0.4535], ["O", 0.0572, 0.6252, 0.3973], ["O", 0.9968, 0.7584, 0.2746], ["O", 0.3859, 0.3019, 0.7526], ["O", 0.6513, 0.4496, 0.6094], ["O", 0.6783, 0.9068, 0.5288], ["O", 0.305, 0.2899, 0.845], ["O", 0.7794, 0.6963, 0.6555], ["O", 0.5888, 0.1777, 0.8027], ["O", 0.8581, 0.5377, 0.3329], ["O", 0.9275, 0.4843, 0.2499], ["O", 0.0424, 0.8348, 0.6199], ["Si", 0.0924, 0.103, 0.5269], ["O", 0.2297, 0.8725, 0.4371], ["Si", 0.6483, 0.9407, 0.7319], ["Si", 0.5488, 0.8416, 0.4912], ["O", 0.2546, 0.8283, 0.8498], ["O", 0.2682, 0.055, 0.803], ["O", 0.8772, 0.2416, 0.6049], ["O", 0.758, 0.0766, 0.7011], ["O", 0.9023, 0.0519, 0.3161], ["O", 0.4859, 0.9547, 0.4881], ["O", 0.9742, 0.3346, 0.4666], ["Si", 0.143, 0.3743, 0.3683], ["Si", 0.1386, 0.4721, 0.4729], ["O", 0.4971, 0.0638, 0.3814], ["O", 0.4723, 0.0834, 0.2113], ["O", 0.4384, 0.266, 0.6559], ["O", 0.1968, 0.4675, 0.4178], ["O", 0.1399, 0.9687, 0.8907], ["Al", 0.8977, 0.3247, 0.2746], ["Si", 0.2674, 0.2018, 0.7935], ["O", 0.0039, 0.9361, 0.5107], ["Si", 0.8171, 0.2591, 0.4427], ["O", 0.7545, 0.961, 0.2387], ["Si", 0.5821, 0.5489, 0.2677], ["O", 0.0172, 0.4053, 0.3428], ["Si", 0.8827, 0.5903, 0.2748], ["O", 0.5241, 0.1808, 0.5719], ["O", 0.6031, 0.3385, 0.8831], ["O", 0.6703, 0.2457, 0.6544], ["Al", 0.3783, 0.4923, 0.5314], ["O", 0.465, 0.6677, 0.5005], ["O", 0.8873, 0.9469, 0.4012], ["O", 0.3149, 0.6194, 0.6909], ["O", 0.1302, 0.46, 0.6276], ["O", 0.4904, 0.4744, 0.2179], ["O", 0.2194, 0.182, 0.4833], ["O", 0.9649, 0.2284, 0.2438], ["Al", 0.567, 0.5514, 0.6164], ["O", 0.5154, 0.574, 0.3943], ["O", 0.1976, 0.0465, 0.6754], ["O", 0.2844, 0.4228, 0.3367], ["Si", 0.9345, 0.6721, 0.7534], ["Si", 0.139, 0.8821, 0.6703], ["O", 0.0286, 0.0076, 0.2445], ["O", 0.0143, 0.72, 0.8058], ["Al", 0.2415, 0.1967, 0.6394], ["Al", 0.6436, 0.1, 0.3487], ["O", 0.2399, 0.7447, 0.7584], ["Si", 0.884, 0.7953, 0.6098], ["O", 0.4608, 0.4336, 0.484], ["Si", 0.4286, 0.4349, 0.362], ["Si", 0.0928, 0.9272, 0.2803], ["Si", 0.3743, 0.2725, 0.4599], ["O", 0.4605, 0.8873, 0.2654], ["O", 0.9729, 0.439, 0.5498], ["O", 0.0861, 0.3982, 0.7258], ["O", 0.1029, 0.5436, 0.8211], ["Si", 0.3242, 0.7672, 0.7071], ["Si", 0.5717, 0.2849, 0.6185], ["O", 0.4871, 0.8852, 0.7155], ["Si", 0.718, 0.1417, 0.8124], ["Si", 0.1092, 0.7158, 0.4488], ["O", 0.247, 0.8106, 0.2033], ["Si", 0.2664, 0.9815, 0.8561], ["O", 0.7348, 0.2124, 0.4973], ["O", 0.6309, 0.9776, 0.6108], ["O", 0.5204, 0.439, 0.3147], ["Si", 0.1973, 0.4524, 0.6806], ["O", 0.8151, 0.379, 0.4091], ["O", 0.4148, 0.0798, 0.8842], ["Si", 0.3608, 0.9368, 0.2384], ["O", 0.2545, 0.9724, 0.2703], ["O", 0.1671, 0.6293, 0.4806], ["Si", 0.4931, 0.3669, 0.7084], ["O", 0.8457, 0.9214, 0.605], ["O", 0.0789, 0.2096, 0.3802], ["O", 0.7455, 0.2231, 0.3064], ["Al", 0.7298, 0.9431, 0.3963], ["O", 0.7447, 0.7088, 0.4718], ["O", 0.7798, 0.6584, 0.7526], ["Al", 0.399, 0.0029, 0.4329], ["O", 0.8657, 0.2649, 0.7942], ["Si", 0.8889, 0.7697, 0.5026], ["Al", 0.7882, 0.4107, 0.6922], ["O", 0.9765, 0.7039, 0.4772], ["O", 0.6919, 0.1406, 0.8737], ["O", 0.5875, 0.7149, 0.6013], ["O", 0.5806, 0.6916, 0.2803], ["Si", 0.9991, 0.0473, 0.3609], ["O", 0.0916, 0.9851, 0.3369], ["O", 0.255, 0.8301, 0.668], ["O", 0.174, 0.1406, 0.5797], ["Al", 0.0007, 0.4244, 0.7752], ["Si", 0.684, 0.8773, 0.5887], ["O", 0.5993, 0.8292, 0.4363], ["O", 0.6422, 0.389, 0.7222], ["O", 0.2073, 0.4279, 0.5152], ["O", 0.7375, 0.575, 0.2549], ["O", 0.6722, 0.8074, 0.7216], ["Si", 0.9777, 0.4225, 0.6088], ["Si", 0.5704, 0.1848, 0.8635], ["O", 0.4105, 0.4458, 0.5871], ["O", 0.1127, 0.1618, 0.7752], ["Al", 0.7345, 0.1271, 0.6436], ["O", 0.7633, 0.1226, 0.4074], ["Al", 0.552, 0.1331, 0.5148], ["Al", 0.5914, 0.852, 0.2822], ["O", 0.6753, 0.9877, 0.79], ["Si", 0.9359, 0.4894, 0.3707], ["H", 0.7349, 0.9695, 0.204], ["H", 0.444, 0.1518, 0.2049], ["H", 0.2779, 0.7566, 0.1848], ["H", 0.3993, 0.466, 0.2159], ["H", 0.0527, 0.9458, 0.8749], ["H", 0.1006, 0.2261, 0.7541], ["H", 0.3968, 0.3287, 0.8599], ["H", 0.6923, 0.418, 0.8744]]}, "definitions": "The barrier for holes is the channel's valence edge less the insulator's, and that for electrons is the insulator's conduction edge less the channel's. By our own rule, the glass's valence edge passes over one filled level for every 20 anions, which in oxides usually puts it 0.2 to 0.7 eV under the highest, and with nitrogen can put it further. Its conduction edge passes over up to as many empty levels that are spread over fewer than ten atoms.", "run_times": ["r²SCAN and HSE06 on the channel in our DFT code, 2 runs (3 to 12 atoms): 8 to 30 s each on 16 vCPUs (AMD EPYC, Intel Xeon).", "melt, quench and vibrations of the glass with PET-MAD, 6 runs (114 atoms): 998 to 3,211 s each on 4 vCPUs (AMD EPYC, Intel Xeon).", "r²SCAN relaxation of the glass in our DFT code, 6 runs (114 atoms): 89 to 119 s each on 16 vCPUs (AMD EPYC).", "levels of the glass in our DFT code, once with HSE06 and twice with dielectric-dependent PBE0, 6 runs (114 atoms): 182 to 553 s each on 16 vCPUs (AMD EPYC).", "melt and quench of the film with PET-MAD, 16 runs (143 atoms): 2,276 to 3,042 s each on 4 vCPUs (AMD EPYC).", "relaxation of the sheet on the film with PET-MAD and D3, 16 runs (179 atoms): 385 to 2,686 s each on 4 vCPUs (AMD EPYC).", "r²SCAN+rVV10 relaxation of the stack in our DFT code, 16 runs (179 atoms): 62 to 176 s each on 16 vCPUs (AMD EPYC, Intel Xeon)."]}